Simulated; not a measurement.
{"material": "GaN with Ca on 8.33% of the cation sites and Hf on 8.33% of the cation sites, as a (0001) film at 0% biaxial strain", "series": ["GaN with 4 X on cation sites and 4 Hf on cation sites, in a cell of 48 formula units, as a film at 0% strain: the element X changes", "GaN with 4 Ca on cation sites and 4 X on cation sites, in a cell of 48 formula units, as a film at 0% strain: the element X changes", "GaN with n Ca on cation sites and n Hf on cation sites, in a cell of 48 formula units, as a film at 0% strain: the number n changes", "GaN with 4 Ca on cation sites and 4 Hf on cation sites, in a cell of 48 formula units, as a film: the strain changes"], "method": "Plane-wave PAW DFT in our DFT code, with static nuclei, in a neutral periodic cell of 48 formula units, Ga40Ca4Hf4N48. Structures were searched with the learned potential PET-MAD, which also proposed the steps, and relaxed on r²SCAN+rVV10's forces at the k-point (¼, ¼, ¼). Values in r²SCAN, PBEsol and LDA are each relaxed again in that functional, on its own lattice, and HSE06's are single points on the r²SCAN+rVV10 structures. Energies, gaps and charges are taken on four k-points that include Γ, after a search for lower electronic states, which also tries spin in the main method, and in the others if the gap is narrow. A gap is between the last filled and the first empty level there, a defect's included. The smooth cutoff is centred at 570 eV, or 510 eV in HSE06. The film is a bulk cell with no surfaces, whose plane is held at this strain from the same composition's stress-free wurtzite phase (positive is tensile). Its height is free. The cations are in one fixed quasi-random arrangement. Coordinations are Hoppe's effective ones, with their weighted bond lengths. The dopants' and vacancies' sites aren't searched again in the reversed state, so it can differ in energy. Uniform reversal is a climbing elastic band on which the columns of atoms along c are held in step. The atoms are otherwise free. A barrier is its top over the starting state. That top wasn't tested for a second unstable direction, so a lower way may lie beside it. The polarisation is half the charge that a reversal moves along c, by Berry phases. Those phases, and the images' and the reversed state's energies, are at (¼, ¼, ¼). The steepest slope is the field along c at which the band's own path would run downhill throughout. Nothing is relaxed in a field, so it only estimates the intrinsic coercive field. Real films switch by nuclei and moving walls, at lower fields. The free path holds no atoms, and its barrier depends on the cell's size. It was searched with PET-MAD, on which its way between the saddles rests. The other methods have only the saddle that is highest in the main one.", "known_errors": ["The checks against measurements give mean differences, for r²SCAN+rVV10 unless another method is named. Our marks were set beforehand. A value's is in brackets, and changes between compositions or stresses have to be within 50% of their size, with 80% going the right way.", "The polarisation, against the remanent one of AlScN, AlBN, AlYN, AlGdN, GaScN and ZnMgO films: 7% off on 15 values (mark 10%); the changes are 37% off; 6 of 6 go the right way. This met our marks.", "The steepest slope of a uniform reversal's energy against its polarisation, in stress-free cells, against alloy films' coercive fields: 4.0 times as large on 9 values (mark 50%). This missed our marks. In clamped AlScN it's 6 times. Films switch by nuclei and moving walls.", "That slope's relative changes, against those of coercive fields: the changes are 39% off; 12 of 14 go the right way. This met our marks.", "Barriers have no measured values. Other dopants weren't checked, nor the effects of vacancies.", "VASP's r²SCAN+rVV10 differs by 1% on 6 barriers (of 228 meV per formula unit on average).", "In undoped crystals, on 24 barriers (of 409 meV per formula unit on average), the differences from the RPA are 3% for r²SCAN+rVV10, 4% for r²SCAN, 8% for PBEsol, 4% for LDA and 2% for HSE06.", "The free path is searched twice, the second time harder, and the lower sound one is kept. ", "Our DFT code warns that the Berry phases' mesh is coarse, but 2×2×4 k-points changed 7 polarisations by 0.2% at most.", "Another quasi-random arrangement of the dopants changed 12 uniform barriers by 4% on average, and 19 meV per formula unit at most."], "starting_state": {"r²SCAN+rVV10": {"a_A": 3.262, "c_A": 5.223, "c_over_a": 1.601, "mean_u": 0.3818, "least_and_most_buckling_of_a_column_A": [0.33, 0.71], "volume_per_cation_site_A3": 24.07, "by_element": {"Ga": {"coordination": 3.9, "bond_A": 1.953, "bader_charge_e": 1.65}, "Ca": {"coordination": 4.0, "bond_A": 2.264, "bader_charge_e": 1.46}, "Hf": {"coordination": 4.1, "bond_A": 2.057, "bader_charge_e": 2.35}, "N": {"coordination": 3.8, "bond_A": 1.968, "bader_charge_e": -1.69}}, "mean_stress_in_the_plane_GPa": 0.0}, "gap_eV": {"r²SCAN+rVV10": 2.06, "HSE06": 2.94}}, "uniform_reversal": {"by the layered hexagonal structure": {"motion": "Each buckled layer flattens, and buckles the other way.", "barrier_meV_per_formula_unit": {"r²SCAN+rVV10": 440.2, "r²SCAN": 437.3, "PBEsol": 415.2, "LDA": 433.1, "HSE06": 446.7}, "polarisation_uC_per_cm2": {"r²SCAN+rVV10": 123.6, "r²SCAN": 123.2, "PBEsol": 123.4, "LDA": 125.8}, "steepest_slope_as_a_field_there_and_back_MV_per_cm": {"r²SCAN+rVV10": [35.3, 34.2], "r²SCAN": [35.3, 34.3], "PBEsol": [33.3, 32.2], "LDA": [35.1, 34.0]}, "reversed_state's_energy_meV_per_formula_unit": {"r²SCAN+rVV10": 13.6, "r²SCAN": 13.3, "PBEsol": 12.4, "LDA": 12.9}, "r²SCAN+rVV10": {"anions'_mean_travel_against_the_cations_A": 1.238, "effective_charge_of_an_anion_over_that_travel_e": -3.0, "images": {"charge_switched_uC_per_cm2": [0.0, 4.2, 16.3, 36.7, 62.1, 91.6, 123.4, 154.9, 184.8, 211.4, 232.4, 243.3, 247.2], "energy_meV_per_formula_unit": [0.0, 10.4, 54.2, 151.1, 281.8, 395.8, 440.3, 396.9, 283.6, 150.2, 57.6, 21.8, 13.6], "largest_force_left_eV_per_A": 0.05}}, "top": {"r²SCAN+rVV10": {"a_A": 3.262, "c_A": 4.995, "c_over_a": 1.531, "mean_u": 0.5007, "least_and_most_buckling_of_a_column_A": [-0.02, 0.0], "volume_per_cation_site_A3": 23.02, "by_element": {"Ga": {"coordination": 3.1, "bond_A": 1.865, "bader_charge_e": 1.68}, "Ca": {"coordination": 4.1, "bond_A": 2.194, "bader_charge_e": 1.4}, "Hf": {"coordination": 4.1, "bond_A": 2.043, "bader_charge_e": 2.37}, "N": {"coordination": 3.0, "bond_A": 1.886, "bader_charge_e": -1.71}}, "mean_stress_in_the_plane_GPa": -17.6}, "gap_eV": {"r²SCAN+rVV10": 1.92, "HSE06": 2.71}}}}, "lowest_free_path_found": {"search": "PET-MAD relaxed 10 paths, towards 1 reversed state. The one that was kept, by its r²SCAN+rVV10 top, began as the route by the layered hexagonal structure, taken by single columns. It has 17 high summits in PET-MAD, of which r²SCAN+rVV10 refined 1.", "barrier_meV_per_formula_unit": {"r²SCAN+rVV10": 94.8, "r²SCAN": 89.6, "PBEsol": 87.7, "LDA": 93.8, "HSE06": 87.4}, "r²SCAN+rVV10": {"barrier_eV_per_cell": 4.55, "barrier_over_the_lowest_uniform_one": 0.22, "columns_at_the_top": {"under a fifth of the way": 9, "on their way": 1, "over four fifths of the way": 14}}, "top": {"r²SCAN+rVV10": {"a_A": 3.262, "c_A": 5.299, "c_over_a": 1.624, "mean_u": 0.5214, "least_and_most_buckling_of_a_column_A": [-0.74, 0.72], "volume_per_cation_site_A3": 24.42, "by_element": {"Ga": {"coordination": 3.9, "bond_A": 1.946, "bader_charge_e": 1.65}, "Ca": {"coordination": 4.0, "bond_A": 2.265, "bader_charge_e": 1.46}, "Hf": {"coordination": 4.1, "bond_A": 2.053, "bader_charge_e": 2.35}, "N": {"coordination": 3.7, "bond_A": 1.961, "bader_charge_e": -1.69}}, "mean_stress_in_the_plane_GPa": -1.7}, "gap_eV": {"r²SCAN+rVV10": 2.03, "HSE06": 2.86}}}, "changes": {"from": "GaN with Ca on 8.33% of the cation sites and Hf on 8.33% of the cation sites, stress-free", "the barrier to uniform reversal by the layered hexagonal structure, in meV per formula unit": {"r²SCAN+rVV10": 99.2, "r²SCAN": 87.7, "PBEsol": 97.3, "LDA": 106.2, "HSE06": 99.7, "methods_agree_on_the_sign": "yes"}, "the barrier on the lowest free path found, in meV per formula unit": {"r²SCAN+rVV10": 1.4, "r²SCAN": 1.1, "PBEsol": 1.1, "LDA": 1.4, "HSE06": 2.4, "methods_agree_on_the_sign": "too close to tell"}, "the polarisation that reverses by the layered hexagonal structure, in μC/cm²": {"r²SCAN+rVV10": 0.1, "r²SCAN": 0.1, "PBEsol": 0.0, "LDA": 0.0, "methods_agree_on_the_sign": "too close to tell"}}, "r²SCAN+rVV10_structure_at_the_top_by_the_layered_hexagonal_structure": {"cell_A": [[9.787, 0.0, 0.0], [0.0, 11.301, 0.0], [0.0, 0.0, 9.989]], "fractional_positions": {"Ga": "0.0068 0.0000 0.9746; 0.1679 0.2448 0.9764; 0.9994 0.1630 0.2142; 0.1654 0.4116 0.2197; 0.9895 0.9993 0.4665; 0.1546 0.2487 0.4651; 0.9949 0.1672 0.7272; 0.1573 0.4047 0.7159; 0.0067 0.4999 0.9711; 0.1652 0.7582 0.9478; 0.0062 0.6724 0.2168; 0.1646 0.9212 0.2420; 0.9917 0.5013 0.4706; 0.1609 0.7484 0.4926; 0.9987 0.6639 0.7242; 0.1579 0.9254 0.6998; 0.3269 0.9994 0.9685; 0.4920 0.2516 0.9514; 0.3328 0.1701 0.2332; 0.4956 0.4060 0.2176; 0.5087 0.2492 0.4910; 0.3260 0.1613 0.7086; 0.3282 0.4950 0.9538; 0.5005 0.7464 0.9453; 0.4976 0.9276 0.2243; 0.5090 0.7484 0.4966; 0.5041 0.9237 0.7157; 0.8365 0.2567 0.9670; 0.6623 0.1649 0.1981; 0.6738 0.9996 0.4730; 0.8290 0.2454 0.4724; 0.6707 0.1625 0.7420; 0.8420 0.4169 0.7229; 0.6679 0.5023 0.9548; 0.8418 0.7447 0.9678; 0.8363 0.9205 0.1992; 0.6744 0.5015 0.4896; 0.8377 0.7548 0.4739; 0.6849 0.6760 0.7204; 0.8382 0.9191 0.7417", "Ca": "0.3363 0.0046 0.4707; 0.5084 0.4132 0.7254; 0.3322 0.6689 0.7258; 0.6605 0.9983 0.9697", "Hf": "0.3305 0.6671 0.2116; 0.3293 0.4904 0.4757; 0.8329 0.4149 0.2192; 0.6669 0.6719 0.2226", "N": "0.0003 0.0017 0.2192; 0.1627 0.2470 0.2117; 0.9943 0.1641 0.4718; 0.1444 0.4111 0.4546; 0.9959 0.0059 0.7223; 0.1614 0.2438 0.7300; 0.9968 0.1673 0.9699; 0.1682 0.4125 0.9821; 0.0092 0.5080 0.2152; 0.1632 0.7583 0.2191; 0.9970 0.6631 0.4749; 0.1452 0.9081 0.4641; 0.0030 0.4980 0.7265; 0.1466 0.7636 0.7223; 0.0072 0.6633 0.9663; 0.1663 0.9179 0.9787; 0.3307 0.0046 0.2252; 0.4996 0.2456 0.2184; 0.3310 0.1980 0.4682; 0.5171 0.4151 0.4767; 0.3277 0.9966 0.7138; 0.4982 0.2252 0.7244; 0.3327 0.1644 0.9739; 0.4968 0.4213 0.9664; 0.3329 0.4882 0.2462; 0.4967 0.7648 0.2218; 0.3349 0.6726 0.4610; 0.5219 0.9077 0.4876; 0.3116 0.4859 0.6858; 0.5256 0.7559 0.7211; 0.3300 0.6605 0.9809; 0.4746 0.9037 0.9526; 0.6672 0.0002 0.2167; 0.8323 0.2403 0.2194; 0.6673 0.1635 0.4694; 0.8315 0.4136 0.4515; 0.6756 0.0002 0.7266; 0.8314 0.2550 0.7213; 0.6665 0.1908 0.9707; 0.8366 0.4230 0.9911; 0.6527 0.4956 0.2146; 0.8449 0.7552 0.2210; 0.6733 0.6638 0.4522; 0.8321 0.9152 0.4637; 0.6952 0.5155 0.7298; 0.8435 0.7561 0.7212; 0.6685 0.6679 0.9908; 0.8531 0.9056 0.9774"}}, "run_times": ["one route's r²SCAN+rVV10 relaxations and elastic bands in our DFT code, with starts and steps from PET-MAD (96 atoms): 789 s on 8 vCPUs (AMD EPYC 9755).", "a search for paths with PET-MAD, and its r²SCAN+rVV10 saddles in our DFT code, 2 runs (96 atoms): 2,920 to 6,998 s each on 16 vCPUs (AMD EPYC 9755).", "r²SCAN+rVV10 single points in our DFT code, with a search for lower electronic states and Bader charges (96 atoms): 925 s on 8 vCPUs (AMD EPYC 9755).", "the phases, bands and saddle relaxed again in r²SCAN, in our DFT code, with steps from PET-MAD (96 atoms): 923 s on 8 vCPUs (AMD EPYC 9755).", "r²SCAN single points in our DFT code, with a search for lower electronic states (96 atoms): 353 s on 8 vCPUs (AMD EPYC 9755).", "the phases, bands and saddle relaxed again in PBEsol, in our DFT code, with steps from PET-MAD (96 atoms): 456 s on 8 vCPUs (AMD EPYC 9755).", "PBEsol single points in our DFT code, with a search for lower electronic states (96 atoms): 83 s on 8 vCPUs (AMD EPYC 9755).", "the phases, bands and saddle relaxed again in LDA, in our DFT code, with steps from PET-MAD (96 atoms): 754 s on 8 vCPUs (AMD EPYC 9755).", "LDA single points in our DFT code, with a search for lower electronic states (96 atoms): 70 s on 8 vCPUs (AMD EPYC 9755).", "HSE06 single points in our DFT code, with a search for lower electronic states (96 atoms): 41 s on one H100.", "r²SCAN+rVV10 single points in our DFT code, with a search for lower electronic states and Berry phases (96 atoms): 1,088 s on 8 vCPUs (Intel Xeon Platinum 8488C).", "r²SCAN single points in our DFT code, with a search for lower electronic states and Berry phases (96 atoms): 745 s on 8 vCPUs (AMD EPYC 9755).", "PBEsol single points in our DFT code, with a search for lower electronic states and Berry phases (96 atoms): 187 s on 8 vCPUs (AMD EPYC 9755).", "LDA single points in our DFT code, with a search for lower electronic states and Berry phases (96 atoms): 231 s on 8 vCPUs (AMD EPYC 9755)."]}